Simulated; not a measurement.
{"formula": "Bi2Sn2S5", "space_group": "P-3m1", "property": "one free layer's structure and bands, and the energy to peel it off the crystal", "method": {"name": "r²SCAN+rVV10, with HSE06 for the gap that is marked so", "program": "dft", "known_error": "In our tests its exfoliation energies lay within the wide scatter of measurements for three crystals and 35% under the one measurement for a fourth, the gaps of 11 monolayers were on average a fifth narrower than tunnelling spectra give on a substrate (which itself narrows them), and the ionisation energies of three dichalcogenides were within 0.15 eV of the usual values on a substrate, so that with the narrow gaps their affinities came out 0.4 to 0.6 eV too large, while wide-gap BN's ionisation energy was 1.5 eV too small. Those tests were all without HSE06."}, "notes": ["Here k is in the reciprocal vectors of the layer's cell.", "The layer's other figures leave out spin–orbit coupling.", "The shortest contact between the crystal's layers is S–S.", "The layer was relaxed with about 14 Å of vacuum between its images, keeping its symmetry, and wasn't tested for distortions or unstable vibrations. Its cell is converged to about 0.3% by its stress, with any steps made between relaxations in fixed cells.", "The space group and the ground state are the bulk crystal's, as are the sizes of the errors in the later notes, though their warnings about the method hold for the layer too.", "The remaining notes are on the crystal's structure and ground state.", "The ground state's two gaps alone don't show whether spin–orbit coupling has inverted the bands.", "Without spin–orbit coupling, the gap in r²SCAN+rVV10 of a compound of Pb, Bi or Po can be far wider than the real one, as it is in PbTe and Bi₂Te₃.", "With spin–orbit coupling a gap in r²SCAN+rVV10 is usually too narrow, unless the bands are inverted, so it needn't be nearer the real one than the gap without."], "caution": "Some of these results are doubtful; see the notes after them.", "values": {"exfoliation_energy_meV_per_Å2": 17.7, "exfoliation_energy_meV_per_atom": 28, "layer_band_gap_eV": 0.57, "layer_gap_is_direct": false, "layer_least_direct_gap_eV": 0.7, "layer_valence_top_at": "a point near k = (0.05, 0.04)", "layer_conduction_bottom_at": "Γ", "layer_band_gap_hse06_eV": 0.77, "layer_band_gap_with_spin_orbit_eV": 0.3, "layer_ionisation_energy_eV": 5.75, "layer_electron_affinity_eV": 5.17, "layer_magnetic_order": "none", "layer_thickness_between_outermost_nuclei_Å": 13.34, "layer_strain_when_freed_percent": -0.2, "layer_spacing_in_the_crystal_Å": 16.06, "shortest_contact_between_layers_Å": 3.61}, "structure": {"free_layer": {"layer_group_in_its_standard_setting": "p-3m1", "cell": {"a": 4.04, "b": 4.04, "gamma": 120.0}, "columns": ["element", "x", "y", "height_Å"], "atoms": [["Bi", 0.0, 0.0, -5.263], ["Bi", 0.0, 0.0, 5.263], ["Sn", 0.3333, 0.6667, -1.71], ["Sn", 0.6667, 0.3333, 1.71], ["S", 0.3333, 0.6667, -6.668], ["S", 0.6667, 0.3333, -3.381], ["S", 0.0, 0.0, 0.0], ["S", 0.3333, 0.6667, 3.381], ["S", 0.6667, 0.3333, 6.668]], "relaxed_in": "r²SCAN+rVV10"}, "bulk_crystal": {"cell": {"a": 4.047, "c": 16.063}, "sites": [["Bi", "2c", 0, 0, 0.3269], ["Sn", "2d", "1/3", "2/3", 0.1063], ["S", "1a", 0, 0, 0], ["S", "2d", "1/3", "2/3", 0.4142], ["S", "2d", "1/3", "2/3", 0.79]], "relaxed_in": "r²SCAN+rVV10", "starting_structure": "a calculated one, made by putting other elements into a structure from the Materials Project or the Crystallography Open Database and relaxing it with the learned potential PET-OMat"}}, "ground_state": {"method": "r²SCAN+rVV10", "program": "dft", "energy_above_hull_meV_per_atom": 58, "magnetic_order": "none"}, "notes_on_the_results": {"notes": ["Where the edges lie is less sure than the gap, since other valleys may come close.", "In HSE06, by the DFT code, at the same positions and without spin–orbit coupling, the layer's gap is 0.77 eV, indirect by 0.10 eV. The crystal's gap in HSE06 is 0.73 eV.", "In the DFT code's r²SCAN+rVV10, the layer's gap is 0.30 eV with spin–orbit coupling and 0.57 eV without. The gaps alone don't show whether it has inverted the bands."]}, "run_times": {"this_property": ["r²SCAN+rVV10 single point, 7 runs (9 atoms): from 6 s (64 k-points, cell with vacuum) to 13 s (192 k-points) on 4 vCPUs, summing to 61 s.", "r²SCAN+rVV10 single point (9 atoms, 192 k-points): 10 s on 16 vCPUs (AMD EPYC).", "r²SCAN+rVV10 relaxation in a fixed cell, 3 runs (9 atoms, 64 k-points, cell with vacuum): from 6 s (4 steps) to 9 s (5 steps) on 16 vCPUs (AMD EPYC), summing to 24 s.", "r²SCAN+rVV10 single point with band energies, 6 runs (9 atoms, 64 k-points, cell with vacuum): from 7 s (bands at 38 k-points) to 9 s (bands at 52 k-points) on 16 vCPUs (AMD EPYC), summing to 46 s.", "HSE06 single point with band energies (9 atoms, 49 k-points, bands at 6 k-points, cell with vacuum): 31 s on 16 vCPUs (AMD EPYC).", "HSE06 single point with band energies (9 atoms, 98 k-points, bands at 6 k-points): 39 s on 16 vCPUs (Intel Xeon).", "r²SCAN+rVV10+SOC single point with band energies, 2 runs (9 atoms, 36 k-points, cell with vacuum): 12 s (bands at 11 k-points) and 12 s (with a search for the band edges over many further k-points) on 16 vCPUs (AMD EPYC).", "Together these used 50 vCPU-minutes."]}}